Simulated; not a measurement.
{"formula": "MoO3·H2O", "space_group": "P-1", "property": "effective masses", "method": {"name": "r²SCAN+rVV10 without spin–orbit coupling or phonons, as the bare bands' conductivity masses, averaged over each edge's carriers at 300 K", "program": "The DFT code and BoltzTraP2 26.3.1"}, "notes": ["A carrier's mass is the harmonic mean over directions.", "The distance to the next band is the least at one k-point, among the states within 0.1 eV of the edge.", "Coordinates of k are in the reciprocal axes of the conventional cell.", "The remaining notes are on the crystal's structure and ground state.", "In a wide-gap oxide of Ti, V, Nb, Ta, Mo or W, the gap in r²SCAN+rVV10 is typically 0 to 15% below the measured edge of absorption, by our tests."], "caution": "Some of these results are doubtful; see the notes after them.", "structure": {"cell": {"a": 3.682, "b": 6.419, "c": 7.452, "alpha": 63.08, "beta": 79.68, "gamma": 75.7}, "sites": [["Mo", "2i", 0.246, 0.3329, 0.2102], ["O", "2i", 0.0963, 0.7109, 0.1902], ["O", "2i", 0.1822, 0.2351, 0.465], ["O", "2i", 0.266, 0.5709, 0.8689], ["O", "2i", 0.3779, 0.0805, 0.1749], ["H", "2i", 0.0251, 0.2662, 0.6902], ["H", "2i", 0.2679, 0.8225, 0.1285]], "relaxed_in": "r²SCAN+rVV10", "starting_structure": "a calculated one from the Materials Project"}, "values": {"electron_mass_mₑ": 6.5, "electron_masses_by_direction_mₑ": {"at 2° from a": 2.8, "at 9° from [1−1−1]": 17, "at 2° from [01−1]": 24}, "electron_density_of_states_mass_mₑ": 9.5, "effective_density_of_conduction_states_at_300_K_per_cm3": 7.4e+20, "conduction_bottom_at": "near k = (0.43, 0.47, 0.03)", "distance_to_the_next_conduction_band_eV": 0.01, "hole_mass_mₑ": 4.2, "hole_masses_by_direction_mₑ": {"at 16° from [1−10]": 2.4, "at 23° from [110]": 4.9, "at 20° from the normal to the ab plane": 11}, "hole_density_of_states_mass_mₑ": 6.5, "effective_density_of_valence_states_at_300_K_per_cm3": 4.2e+20, "valence_top_at": "near k = (0.53, 0.21, 0.49)", "distance_to_the_next_valence_band_eV": 0.02}, "ground_state": {"method": "r²SCAN+rVV10", "program": "dft", "energy_above_hull_meV_per_atom": 23, "magnetic_order": "none"}, "notes_on_the_results": {"notes": ["The remaining notes are on the crystal's structure and ground state.", "Learned potentials relaxed some other structures of this formula and put them higher, and DFT didn't calculate them, so one may still be lower."], "on_the_method": {"known_error": "We have no test on bands as narrow as its electrons' and holes', whose masses depend strongly on the functional, and whose real carriers often hop as small polarons."}}, "run_times": {"this_property": ["r²SCAN+rVV10 single point with band energies, 5 runs (14 atoms, 72 k-points): from 7 s to 15 s (both of those: bands at 320 k-points) on 16 vCPUs (Intel Xeon), summing to 49 s.", "r²SCAN+rVV10 single point with band energies (14 atoms, 72 k-points, bands at 2 k-points): 5 s on 4 vCPUs (AMD EPYC).", "BoltzTraP2, band interpolation and Boltzmann transport (14 atoms, 6 bands, 727 irreducible k-points): 16 s on 4 vCPUs (AMD EPYC).", "Together these used 14 vCPU-minutes."]}}